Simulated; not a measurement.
{"formula": "CrSbSe", "space_group": "P2_13", "property": "band gap", "method": {"name": "HSE06, without phonons or spin–orbit coupling, but for the values that name the coupling", "program": "dft", "known_error": "In our tests on 44 magnetic insulators of 3d metals, HSE06 missed the measured gap, mostly an edge of absorption, by 0.7 eV on average, and was usually too wide."}, "notes": ["The least direct gap is taken within one spin.", "HSE06's band edges were sought on its k-mesh, at points where the ground state's bands lie at or near their edges, and where its own levels pointed to a narrower gap. So a place that symmetry doesn't fix is usually taken from those bands, and is only rough.", "HSE06 can open a false gap in a magnetic chalcogenide, pnictide or intermetallic compound of V, Cr, Fe, Co or Ni that is really a metal, or make a real gap far too wide: in one of our tests three times the measured one.", "That is with the moments along c, and is only an estimate, since a magnet's band edges may be other states in the two methods.", "Coordinates of k are in the reciprocal axes of the conventional cell.", "The remaining notes are on the crystal's structure and ground state.", "r²SCAN can choose the wrong magnetic order, or give one to a crystal that really has none."], "structure": {"cell": {"a": 6.403}, "sites": [["Cr", "4a", 0.2627, 0.2627, 0.2627], ["Sb", "4a", 0.6282, 0.6282, 0.6282], ["Se", "4a", 0.866, 0.866, 0.866]], "relaxed_in": "r²SCAN", "starting_structure": "a calculated one from the Alexandria database"}, "values": {"band_gap_eV": 0.96, "gap_type": "between opposite spins", "valence_top_at": "near k = (0.31, 0.31, 0)", "conduction_bottom_at": "near k = (0.09, 0, 0)", "least_direct_gap_eV": 1.39, "least_direct_gap_at": "near k = (0.24, 0, 0)", "band_gap_with_spin_orbit_eV": 0.91}, "ground_state": {"method": "r²SCAN", "program": "dft", "energy_above_hull_meV_per_atom": 95, "band_gap_eV": 0.74, "band_gap_with_spin_orbit_eV": 0.69, "magnetic_order": "ferromagnetic"}, "notes_on_the_results": {"notes": ["The valence top is in the minority spin, and the conduction bottom in the other.", "The gap with spin–orbit coupling is HSE06's, less the 0.05 eV that the coupling takes from the gap in r²SCAN on this structure."]}, "run_times": {"this_property": ["HSE06 single point with band energies, 2 runs (12 atoms, 32 k-points, bands at 4 k-points, spin-polarised): 37 to 40 s each on 16 vCPUs (AMD EPYC).", "PBEsol+U single point, 6 runs (12 atoms, 3×3×3 k-mesh, spin-polarised): 9 to 19 s each on 4 vCPUs (AMD EPYC), summing to 93 s.", "PBEsol+U search for the lowest filling of the orbitals (12 atoms, 3×3×3 k-mesh, spin-polarised, light settings): 3.2 min on 4 vCPUs (AMD EPYC).", "Together these used 39 vCPU-minutes."]}}